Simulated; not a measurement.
{"formula": "Sr2PdIrO6", "space_group": "C2/m", "property": "band gap and magnetic moments under pressure", "method": {"name": "r²SCAN, from cells of slightly less and more volume with the shape and atoms relaxed, at 0 K", "program": "dft", "known_error": "In our tests of r²SCAN on nine mostly stiff crystals without moments, the gap's dE/d ln V was on average 1.0 eV from the measured one and its dE/dP 7 meV per GPa, though a soft crystal's error per GPa can be many times that, and those tests say nothing of a magnet's slopes."}, "notes": ["The slopes leave out spin–orbit coupling, which can change them.", "The remaining notes are on the crystal's structure and ground state.", "With spin–orbit coupling a gap in r²SCAN is usually too narrow, so it needn't be nearer the real one than the gap without.", "The magnetic orders were compared without spin–orbit coupling, which is strong on Ir, and can change which is lowest.", "r²SCAN can choose the wrong magnetic order, or give one to a crystal that really has none."], "caution": "Some of these results are doubtful; see the notes after them.", "values": {"gap_slope_with_pressure_meV_per_GPa": -4.4, "gap_slope_with_log_volume_eV": 0.52, "least_direct_gap_slope_with_log_volume_eV": 0.84, "log_moment_slope_with_log_volume": 0.25, "hydrostatic_bulk_modulus_GPa": 118}, "structure": {"cell": {"a": 10.557, "b": 5.388, "c": 5.042, "beta": 109.39}, "sites": [["Sr", "4i", 0.2284, 0, 0.7118], ["Pd", "2a", 0, 0, 0], ["Ir", "2d", 0, 0.5, 0.5], ["O", "4i", 0.326, 0, 0.2273], ["O", "8j", 0.0723, 0.2485, 0.3083]], "relaxed_in": "r²SCAN", "starting_structure": "a calculated one from the Alexandria database"}, "ground_state": {"method": "r²SCAN", "program": "dft", "energy_above_hull_meV_per_atom": 29, "band_gap_eV": 0.54, "band_gap_with_spin_orbit_eV": 0.41, "magnetic_order": "antiferromagnetic"}, "notes_on_the_results": {"notes": ["With 2% less and more volume (steps of 0.02 in ln V), and the shape and atoms relaxed, in the same magnetic order, the pressure changes by +2.48 and −2.26 GPa, which is a bulk modulus of 118 GPa. Each 1% of volume changes a by 0.53%, b by 0.22% and c by 0.37%, and the angles too.", "The r²SCAN gap changes by −10 meV when squeezed and by +11 meV when stretched, so dE/d ln V is 0.52 eV and dE/dP is −4.4 meV per GPa.", "The least direct gap changes by −17 meV when squeezed and by +17 meV when stretched, so its dE/d ln V is 0.84 eV and its dE/dP is −7.1 meV per GPa.", "The integral of the spin density's size, which is 0.29 μB per atom, changes by −0.50% when squeezed and by +0.48% when stretched, so d ln m/d ln V is 0.25.", "A slope of under 1 eV in the volume is within the method's error, so even its sign is unsure.", "The remaining notes are on the crystal's structure and ground state.", "Without a U, the gap in r²SCAN of a compound with moments on an open d shell can be several times too narrow."]}, "run_times": {"this_property": ["r²SCAN relaxation in a fixed cell, 7 runs (20 atoms, 192 k-points, spin-polarised): from 24 s (1 step) to 63 s (4 steps) on 16 vCPUs (AMD EPYC), summing to 5.1 min.", "r²SCAN single point with band energies, 3 runs (20 atoms, 192 k-points, bands at 51 k-points, spin-polarised): 30 to 34 s each on 16 vCPUs (AMD EPYC), summing to 97 s.", "Together these used 1.8 vCPU-hours."]}}